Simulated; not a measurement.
{"formula": "MnSe2", "space_group": "Pa-3", "property": "relaxed structure and ground state", "method": {"name": "r²SCAN+rVV10", "program": "dft", "in_general": "The crystal is relaxed with density functional theory in a plane-wave PAW code, using r²SCAN+rVV10, with spin. That is r²SCAN, a meta-GGA functional, with the nonlocal rVV10 term for dispersion forces. DFT starts from a learned potential's guess (PET-MAD or PET-OMat) where that lies near the starting structure, and from the starting structure too where the guess goes far. A few collinear magnetic orders are tried wherever a moment survives, and the relaxation keeps the starting symmetry unless such an order lowers it. All this is at 0 K, for perfectly ordered crystals, without zero-point energy, spin–orbit coupling or a Hubbard U."}, "values": {"volume_Å3_per_atom": 21.51, "density_g_per_cm3": 5.48, "formation_energy_eV_per_atom": -0.635, "cohesive_energy_eV_per_atom": 3.59, "band_gap_eV": 0.67, "least_direct_gap_eV": 0.89, "magnetic_order": "antiferromagnetic", "net_spin_moment_μB_per_formula_unit": 0.0, "largest_atomic_spin_moment_μB": 4.31}, "structure": {"cell": {"a": 6.367}, "sites": [["Mn", "4a", 0, 0, 0], ["Se", "8c", 0.3918, 0.3918, 0.3918]], "relaxed_in": "r²SCAN+rVV10", "starting_structure": "a measured one from the Crystallography Open Database", "before_relaxation": {"space_group": "Pa-3", "cell": {"a": 6.417}, "sites": [["Mn", "4a", 0, 0, 0], ["Se", "8c", 0.393, 0.393, 0.393]]}}, "measured": ["Measured at an unlisted temperature: a = 6.417 Å (Elliott, Journal of the American Chemical Society, 1937; COD 1010097). Cells that old were often given in kX units, and so may be 0.2% too short. The relaxed volume is 2.3% smaller. In the measured cell, the relaxed fractional coordinates put every atom within 0.02 Å of its measured place."], "notes_on_the_results": {"notes": ["Relaxed MnSe₂: space group Pa-3, 12 atoms in the primitive cell, 21.51 Å³ per atom, 5.48 g/cm³", "Neighbours: Mn has 6 Se at 2.68 Å [MnSe₆ octahedron, angles 86 to 94°]. Se has 1 Se at 2.39 Å and 3 Mn at 2.68 Å.", "DFT ends in this structure both from the starting structure and from a learned potential's guess.", "Formation energy: −0.635 eV per atom, from antiferromagnetic δ-Mn (space group Im-3m, lower in r²SCAN+rVV10 than its usual form) and trigonal Se (space group P3_121).", "Magnetism: antiferromagnetic, with no net moment. Spins are opposed in 2/3 of the Mn–Mn pairs at 4.50 Å and in 1/3 at 6.37 Å. The moments within atomic spheres, whose radii are about 0.4 of each atom's shortest bond and so grow with it, are Mn ±4.31 μB.", "This is the lowest state found from 11 collinear starts. On one structure close to the final one, rougher runs with fewer k-points give the states these energies in meV per Mn, by the share of Mn–Mn pairs that are opposed: this order (2/3 at 4.50 Å and 1/3 at 6.37 Å), −122; 2/3 at 4.50 Å and none at 6.37 Å, −119; half at 4.50 Å and all at 6.37 Å, −102; 1/3 at 4.50 Å and 1/3 at 6.37 Å, −72; parallel, 0. With each relaxed and with the full k-points, this state lies 114 meV per Mn below parallel spins. In the list, the state at 0 is a metal.", "This order shifts atoms by up to 0.01 Å, which is averaged out in the structure above. Before that averaging, Mn has 6 Se (2 at 2.66, 3 at 2.68 and 1 at 2.69 Å).", "Band gap (r²SCAN+rVV10): 0.67 eV, indirect. The least direct gap is 0.89 eV. That is in the zone of the magnetic cell, which is twice as large as the crystal's primitive cell and folds its bands."]}, "run_times": {"this_calculation": ["r²SCAN+rVV10 single point, 5 runs (12 atoms, spin-polarised): from 6 s (54 k-points) to 11 s (128 k-points, light settings) on 4 vCPUs (AMD EPYC), summing to 44 s.", "r²SCAN+rVV10 single point, 28 runs (spin-polarised): from 6 s (12 atoms, 128 k-points, light settings) to 60 s (24 atoms, 64 k-points, light settings) on 16 vCPUs, summing to 7.0 min.", "r²SCAN+rVV10 relaxation, 10 runs (spin-polarised): from 6 s (12 atoms, 250 k-points, 2 steps) to 62 s (24 atoms, 48 k-points, 6 steps) on 16 vCPUs (AMD EPYC), summing to 3.8 min.", "r²SCAN+rVV10 single point with band energies, 2 runs (24 atoms, 64 k-points, spin-polarised): 43 s (bands at 35 k-points) and 59 s (bands at 70 k-points) on 16 vCPUs (AMD EPYC).", "Together these used 3.4 vCPU-hours."]}}